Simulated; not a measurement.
{"formula": "V5Cr4", "space_group": "I4/mmm", "property": "orbital make-up of the electronic states", "method": {"name": "r²SCAN, with Löwdin's projections of the states", "program": "our DFT code", "known_error": "In our tests on 61 crystals, our DFT code and VASP agreed within 0.05 eV on a centre and 1 point on a share nine times in ten, but another choice of orbitals often changes a share by 10 to 60% of itself, and typically moves a centre by 0.1 eV, or by 0.3 for an early metal's d and 0.7 for a metal's p."}, "notes": ["Our DFT code projects the states on free atoms' orbitals, made orthogonal by Löwdin's method, and our own script averages over energy, so counts and shares are approximate.", "A shell's centre is the mean energy of the middle 80% of its filled states, over all its element's atoms, and its marks are the means around their 10% and 90% points. Its count includes its share of the bonds, so a formally empty shell has one too.", "Energies are from the Fermi level, and states are counted down to −17 eV. A shell may have gaps between its marks, so its centre is a mean and needn't be a level. Weight in a distant band can pull a mark far out, and the centre too.", "Densities of states are of both spins, and are converged to about 5%, except beside narrow peaks and in dips. Those at the Fermi level are averaged over about 0.1 eV, so beside a steep edge they take in its tail.", "The rest of the states lies in shells that aren't named, such as most elements' outer s, or in no orbital, as between the atoms. Most metals' empty p shells aren't projected on, so their neighbours' counts and shares take in part of that weight.", "The remaining notes are on the crystal's structure and ground state.", "r²SCAN puts the magnetic metals Cr, Fe and Co too low in energy beside many of their compounds, so one that has been made can seem unstable, most of all where that element is among its competing phases.", "r²SCAN can give a metal moments that are too large, or that the real one lacks, and can choose the wrong order."], "structure": {"cell": {"a": 8.798, "c": 2.925}, "sites": [["V", "2a", 0, 0, 0], ["V", "8i", 0.3263, 0, 0], ["Cr", "8h", 0.3321, 0.3321, 0]], "relaxed_in": "r²SCAN", "starting_structure": "a calculated one from the Alexandria database"}, "values": {"filled_shells": {"V 3d": {"electrons_per_atom": 3.9, "centre_eV": -1.53, "lower_mark_eV": -3.2, "upper_mark_eV": -0.3}, "Cr 3d": {"electrons_per_atom": 5.2, "centre_eV": -1.71, "lower_mark_eV": -3.2, "upper_mark_eV": -0.5}}, "states_at_the_fermi_level_per_eV_per_atom": 0.89, "mean_states_per_eV_per_atom_in_ranges_from_the_fermi_level": {"−1.5 to 0 eV": 1.64, "−0.3 to 0 eV": 1.28, "0 to 0.3 eV": 0.76, "0 to 1.5 eV": 0.55}, "shares_at_the_fermi_level_percent": {"V 3d": 56, "Cr 3d": 29, "the rest": 15}, "states_at_the_fermi_level_per_eV_per_atom_of_its_element": {"V 3d": 0.89, "Cr 3d": 0.59}}, "ground_state": {"method": "r²SCAN", "program": "our DFT code", "energy_above_hull_meV_per_atom": 37, "magnetic_order": "antiferromagnetic"}, "notes_on_the_results": {"notes": ["Within 1.5 eV of the Fermi level the density of states, per eV and atom and averaged over about 0.1 eV, is highest (1.89) at −1.20 eV. It stays above half of that from −2.08 to −0.03 eV, which reaches beyond those 1.5 eV. Within 1.5 eV of the Fermi level it is lowest (0.28) at +1.05 eV."]}, "run_times": {"this_property": ["Our DFT code, r²SCAN single point with density of states (18 atoms, 192 k-points, 1,408-point k-mesh for the density of states, spin-polarised): 1.9 min on 16 vCPUs (Intel Xeon)."]}}